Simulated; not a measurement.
{"formula": "Cu3PS4", "space_group": "Pmn2_1", "property": "point defect", "of": {"defect": "interstitial Cu"}, "method": {"name": "HSE06 supercell at one k-point, with the atoms held where r²SCAN left them after a search in PBEsol, and corrected for its size", "program": "VASP 6.6.1, with our DFT code for the band gap and the permittivities, and pydefect 0.10.1 for the correction", "known_error": "This sort of defect wasn't checked systematically, but donors' levels deeper than 0.1 eV were 0.3 eV from measured ones on average, and anion vacancies' 0.5 eV."}, "notes": ["Charges from +3 to −1 were calculated, in a supercell of 64 atoms whose images lie 11.3 Å apart. There, at one mean-value k-point, away from Γ, VASP relaxed nine defect structures with PBEsol, and then, with r²SCAN, the best at each charge that the defect held. A relaxation stops, often at its first step in the second functional, once it is predicted to gain under 4 meV more in the first or 8 meV in the second, and that gain is counted. One that runs out of steps may have up to 50 meV left. The size correction (after Kumagai and Oba) uses a static permittivity of 9.6 to 10.2 by axis.", "Where Cu has a partly filled d or f shell, its levels are less sure, since its structures and spins are r²SCAN's, and a hybrid too can misplace such a shell.", "Only its likeliest places were calculated, so a lower one may have been missed. Only the nearest neighbours are listed, so longer bonds may be left out.", "The remaining notes are on the crystal's structure and ground state.", "r²SCAN puts Cu's and Ag's filled d levels too high, so such a compound's gap is typically 0.6 to 1.1 eV too narrow, and can close."], "structure": {"cell": {"a": 7.22, "b": 6.291, "c": 6.038}, "sites": [["Cu", "2a", 0, 0.1514, 0], ["Cu", "4b", 0.2471, 0.3248, 0.4924], ["P", "2a", 0, 0.8256, 0.5027], ["S", "2a", 0, 0.1355, 0.6231], ["S", "2a", 0, 0.8213, 0.158], ["S", "4b", 0.2372, 0.668, 0.6183]], "relaxed_in": "r²SCAN", "starting_structure": "a measured one from the Crystallography Open Database"}, "values": {"host_band_gap_eV": 2.24, "stable_charges": [1, -1], "transition_levels": [{"charges": "+1/-1", "above_valence_band_eV": 1.58, "below_conduction_band_eV": 0.66}]}, "ground_state": {"method": "r²SCAN", "program": "our DFT code", "energy_above_hull_meV_per_atom": 0, "magnetic_order": "none"}, "notes_on_the_results": {"notes": ["VASP then ran HSE06 on three of the defect's structures and on the perfect cell, with the atoms held. Those are the states that were stable in r²SCAN or might become so, and the hybrid hasn't tested any other charge. The valence-band top is the perfect cell's highest level, moved by r²SCAN's step from its k-point to the true top, and the gap of 2.2 eV is HSE06's by our DFT code.", "As the Fermi level rises through the gap, the defect's charge goes from +1 to −1. (+1/−1) lies 1.58 eV above the valence-band top and 0.66 eV below the conduction-band bottom. It takes more than one electron at once (negative U), and there the charge 0 lies 0.25 eV higher.", "Counting from the valence-band top, the study from r²SCAN's energies, in the same gap, has (+1/−1) at 1.49 eV.", "At a charge of +1, it has 5 S at 2.40 to 2.88 Å, 5 Cu at 2.46 to 2.69 Å and 1 P at 2.92 Å. At a charge of −1, it has 3 S at 2.21 to 2.48 Å, 1 P at 2.45 Å and 3 Cu at 2.53 to 2.62 Å, and one S atom has moved 1.0 Å off its site."]}, "run_times": {"this_property": ["Our DFT code, r²SCAN single point (16 atoms, 36 k-points): 8 s on 4 vCPUs (AMD EPYC).", "Our DFT code, HSE06 single point with band energies (16 atoms, 54 k-points, bands at 3 k-points): 85 s on 16 vCPUs (AMD EPYC).", "Our DFT code, r²SCAN single point with band energies (16 atoms, 64 k-points, bands at 4 k-points): 13 s on 4 vCPUs (AMD EPYC).", "Our DFT code, r²SCAN DFPT Γ-point phonons, permittivity and Born charges with their ground state (16 atoms, 96 k-points, further k-points of its own for the field's response): 80 s on 16 vCPUs (AMD EPYC).", "pydefect, finite-size charge corrections, 17 runs: 2 to 3 s each on 4 vCPUs, summing to 41 s.", "Its runs, timed or not, include those on the perfect crystal, and the semilocal search for the defect's structures."]}}